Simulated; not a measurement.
{"formula": "K4Fe2O5", "space_group": "P2_1/c", "property": "refractive index and optical absorption", "method": {"name": "r²SCAN+U by independent particles, moved to HSE06's gap, without excitons, local fields, phonons or spin–orbit coupling", "program": "dft", "known_error": "We have no test on magnets, and in our tests on 54 other crystals with direct gaps over 1.2 eV, it missed the refractive index measured below the gap by 3% on average."}, "notes": ["In a magnet one shift for all transitions is crude, and those within an ion's own shell, which colour many such crystals, are missing.", "The onsets share the error of HSE06's gap. In our tests on 44 magnetic insulators of 3d metals, HSE06 missed the measured gap, mostly an edge of absorption, by 0.7 eV on average, and was usually too wide.", "Coordinates of k are in the reciprocal axes of the conventional cell.", "The remaining notes are on the crystal's structure and ground state.", "In our tests on oxides, the gap in r²SCAN with a U missed measured ones by 0.5 eV on average, and was about as often too wide as too narrow.", "r²SCAN+U can choose the wrong magnetic order, or give one to a crystal that really has none."], "caution": "The crystal's structure or ground state is in some doubt; see the notes after the results.", "structure": {"cell": {"a": 6.401, "b": 5.923, "c": 9.972, "beta": 103.51}, "sites": [["K", "4e", 0.2332, 0.1213, 0.4836], ["K", "4e", 0.4043, 0.5913, 0.6629], ["Fe", "4e", 0.0932, 0.6135, 0.3449], ["O", "2a", 0, 0, 0], ["O", "4e", 0.0996, 0.1455, 0.7301], ["O", "4e", 0.3633, 0.7341, 0.403]], "relaxed_in": "r²SCAN+U (U = 2.5 eV on Fe)", "starting_structure": "a calculated one from the Materials Project"}, "values": {"refractive_index_at_long_wavelengths": 1.77, "electronic_permittivity": 3.15, "refractive_index_at_589_nm": 1.82, "refractive_index_at_589_nm_by_polarisation": {"nearly perpendicular to the ab plane": 1.79, "at 3° from a": 1.83, "along b": 1.84}, "birefringence_at_long_wavelengths": 0.041, "birefringence_at_589_nm": 0.048, "abbe_number": 23, "onset_of_direct_absorption_at_1_per_μm_eV": 4.41, "onset_above_band_gap_eV": 0.14, "onset_of_direct_absorption_at_10_per_μm_eV": 4.5, "direct_absorption_at_589_nm_per_μm": 0, "efficiency_of_an_ideal_solar_cell_0.5_μm_thick_by_direct_absorption_percent": 0.0}, "ground_state": {"method": "r²SCAN+U", "program": "dft", "energy_above_hull_meV_per_atom": 0, "magnetic_order": "antiferromagnetic"}, "notes_on_the_results": {"notes": ["Every transition is moved up by 1.11 eV, which makes the least direct gap 4.40 eV, as in HSE06. The band gap in HSE06 is 4.27 eV, and without phonons nothing is absorbed between the two.", "The transition across r²SCAN+U's least direct gap, at the zone-boundary point k = (0, 0.5, 0), is weak: its Kane energy 2|p|²/m is 0.11 eV, as a mean over polarisations. The first transition at that point whose mean Kane energy is 1 eV or more lies 1.98 eV higher. But absorption is strong just above that gap, so the transition across the least direct gap doesn't describe the edge.", "The polarisations' onsets lie close together: their spread, from where one reaches 1 per μm to where all do, is 0.06 eV.", "Up to 11 eV, the mean ε₂, smoothed, has peaks of 3.7 at 5.6 eV, 2.9 at 7.0 eV and 2.1 at 10.5 eV.", "The remaining notes are on the crystal's structure and ground state.", "Learned potentials relaxed some other structures of this formula and put them higher, and DFT didn't calculate them, so one may still be lower."]}, "run_times": {"this_property": ["HSE06 single point with band energies (22 atoms, 18 k-points, bands at 8 k-points, spin-polarised): 2.0 min on 16 vCPUs (AMD EPYC).", "r²SCAN+U single point with independent-particle optics, 2 runs (22 atoms, 120 k-points, spin-polarised): 89 s (1 k-point for the optics, 57 empty bands) and 30 min (95 empty bands) on 16 vCPUs (AMD EPYC).", "Together these used 9.0 vCPU-hours."]}}